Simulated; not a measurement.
{"formula": "CaTi2Ga4", "space_group": "I4/mmm", "property": "relaxed structure and formation energy", "method": {"name": "r²SCAN", "program": "dft", "known_error": "On alloys and other crystals with few anions or none in our tests, it missed measured formation enthalpies by 0.05 eV per atom and volumes by 1.5% on average. Its competing phases and elements may have used any of our builds. Put on one zero, their energies agreed within 0.13 meV per atom in nine of ten, but about one magnetic run in fifty ended in another state."}, "notes": ["A learned potential took the relaxation's first steps, and DFT finished it. No distortion of lower symmetry was looked for, except any that an order of spins or orbitals brings, so the crystal may be unstable against one.", "The hull is built from a list of measured and predicted phases of these elements, in the same method. Most of those were relaxed by a learned potential and then loosely by DFT, which in a few left the potential's cell as it was.", "In our tests the cohesive energies of 22 transition metals missed by 0.4 eV per atom on average, and a compound carries its elements' errors in proportion.", "The states at the Fermi level are averaged over about 0.1 eV.", "The formation energy is relative to fcc Ca, ω-Ti (lower in r²SCAN than its usual form) and α-Ga.", "Our list of phases has no other structure of this formula, so none was compared.", "r²SCAN can give a metal moments that are too large, or that the real one lacks, and can choose the wrong order."], "values": {"formation_energy_eV_per_atom": -0.497, "energy_above_hull_meV_per_atom": 62, "cohesive_energy_eV_per_atom": 3.76, "band_gap_eV": 0.0, "states_at_fermi_level_per_eV_per_atom": 0.53, "unenhanced_sommerfeld_coefficient_mJ_per_K2_per_mol_of_atoms": 1.26, "density_g_per_cm3": 5.49, "volume_Å3_per_atom": 17.91, "magnetic_order": "antiferromagnetic", "kind_of_order_is_decided_in_this_method": true, "net_moment_μB_per_formula_unit": 0.0, "dimensions_of_bonding": 3, "is_polar": false, "nearest_neighbours_Å": {"Ga–Ga": 2.67, "Ti–Ti": 2.74, "Ca–Ga": 2.9}, "neighbours": {"Ca": "12 Ga (4 at 2.90 and 8 at 3.33 Å)", "Ti": "2 Ti at 2.74 Å and 8 Ga at 2.80 Å", "Ga": "4 Ga (2 at 2.67 and 2 at 2.92 Å), 4 Ti at 2.80 Å and 3 Ca (1 at 2.90 and 2 at 3.33 Å)"}, "shortest_distances_of_other_pairs_Å": {"Ca–Ti": 3.65}, "lowest_mixture_of_other_formulas": [{"formula": "TiGa", "space_group": "P4/mmm", "share_of_atoms": 0.571, "formation_energy_eV_per_atom": -0.527, "structure_is_from": "the Materials Project"}, {"formula": "CaGa2", "space_group": "P6_3/mmc", "share_of_atoms": 0.429, "formation_energy_eV_per_atom": -0.601, "structure_is_from": "the Materials Project"}], "energy_above_that_mixture_meV_per_atom": 62}, "structure": {"cell": {"a": 6.77, "c": 5.472}, "sites": [["Ca", "2a", 0, 0, 0], ["Ti", "4d", 0, 0.5, 0.25], ["Ga", "8h", 0.3026, 0.3026, 0]], "relaxed_in": "r²SCAN", "before_relaxation": {"source": "a calculated one from the Alexandria database", "space_group": "I4/mmm", "cell": {"a": 6.898, "c": 5.325}, "sites": [["Ca", "2a", 0, 0, 0], ["Ti", "4d", 0, 0.5, 0.25], ["Ga", "8h", 0.3, 0.3, 0]]}}, "run_times": {"relaxation_and_ground_state": ["The learned potential PET-MAD, first guess at the structure, which DFT may not use (7 atoms): 12 s on 4 vCPUs (AMD EPYC).", "r²SCAN single point, 10 runs: from 8 s (7 atoms, 256 k-points, light settings) to 43 s (7 atoms, 768 k-points, spin-polarised) on 4 vCPUs (Intel Xeon), summing to 4.0 min.", "r²SCAN single point, 10 runs (spin-polarised): from 10 s (14 atoms, 128 k-points, light settings) to 43 s (28 atoms, 192 k-points) on 16 vCPUs (Intel Xeon), summing to 3.4 min.", "r²SCAN relaxation, 4 runs (spin-polarised): from 12 s (7 atoms, 7×7×7 k-mesh, 7 steps) to 2.6 min (28 atoms, 192 k-points, 6 steps) on 16 vCPUs, summing to 3.5 min.", "r²SCAN single point (7 atoms, 256 k-points, spin-polarised, light settings): 1.7 min on 4 vCPUs (Intel Xeon).", "r²SCAN single point with band energies (28 atoms, 192 k-points, bands at 102 k-points, spin-polarised): 3.0 min on 16 vCPUs (Intel Xeon).", "Together these used 3.0 vCPU-hours."]}}